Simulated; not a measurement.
{"formula": "Pt3Zn10", "space_group": "Cm", "property": "orbital make-up of the electronic states", "method": {"name": "r²SCAN, with Löwdin's projections of the states", "program": "our DFT code", "known_error": "In our tests on 61 crystals, our DFT code and VASP agreed within 0.05 eV on a centre and 1 point on a share nine times in ten, but another choice of orbitals often changes a share by 10 to 60% of itself, and typically moves a centre by 0.1 eV, or by 0.3 for an early metal's d and 0.7 for a metal's p."}, "notes": ["Our DFT code projects the states on free atoms' orbitals, made orthogonal by Löwdin's method, and our own script averages over energy, so counts and shares are approximate.", "A shell's centre is the mean energy of the middle 80% of its filled states, over all its element's atoms, and its marks are the means around their 10% and 90% points. Its count includes its share of the bonds, so a formally empty shell has one too.", "In our tests against measurement (in arXiv:1505.05245 and arXiv:2007.11150), r²SCAN put the d states of Zn and Cd 1.6 to 3.2 eV too high.", "Energies are from the Fermi level, and states are counted down to −12 eV, or −17 for Zn 3d. A shell may have gaps between its marks, so its centre is a mean and needn't be a level. Weight in a distant band can pull a mark far out, and the centre too.", "Densities of states are of both spins, and are converged to about 5%, except beside narrow peaks and in dips. Those at the Fermi level are averaged over about 0.1 eV, so beside a steep edge they take in its tail.", "These states are calculated without spin–orbit coupling, which would split Pt 5d."], "caution": "Some of these results are doubtful; see the notes after them.", "structure": {"cell": {"a": 9.048, "b": 12.83, "c": 7.797, "beta": 124.63}, "sites": [["Pt", "2a", 0, 0, 0], ["Pt", "2a", 0.3705, 0, 0.6811], ["Pt", "4b", 0.0561, 0.3283, 0.3686], ["Pt", "4b", 0.1888, 0.1844, 0.9767], ["Zn", "2a", 0.012, 0, 0.359], ["Zn", "2a", 0.1211, 0, 0.7588], ["Zn", "2a", 0.3635, 0, 0.1536], ["Zn", "2a", 0.6142, 0, 0.593], ["Zn", "2a", 0.7142, 0, 0.9873], ["Zn", "2a", 0.72, 0, 0.336], ["Zn", "4b", 0.0359, 0.3234, 0.6987], ["Zn", "4b", 0.1793, 0.1717, 0.619], ["Zn", "4b", 0.2534, 0.1113, 0.3394], ["Zn", "4b", 0.314, 0.31, 0.3095], ["Zn", "4b", 0.369, 0.3659, 0.6874], ["Zn", "4b", 0.4325, 0.318, 0.0663], ["Zn", "4b", 0.4865, 0.1312, 0.992]], "relaxed_in": "r²SCAN", "starting_structure": "a guess, made by putting other elements into another crystal's structure, and relaxing or resizing it with learned potentials"}, "values": {"filled_shells": {"Pt 5d": {"electrons_per_atom": 9.4, "centre_eV": -3.73, "lower_mark_eV": -6.4, "upper_mark_eV": -2.1}, "Zn 3d": {"electrons_per_atom": 10.0, "centre_eV": -7.66, "lower_mark_eV": -8.3, "upper_mark_eV": -7.0}}, "states_at_the_fermi_level_per_eV_per_atom": 0.23, "mean_states_per_eV_per_atom_in_ranges_from_the_fermi_level": {"−1.5 to 0 eV": 0.29, "−0.3 to 0 eV": 0.27, "0 to 0.3 eV": 0.2, "0 to 1.5 eV": 0.15}, "shares_at_the_fermi_level_percent": {"Pt 5d": 18, "Zn 3d": 2, "the rest": 80}, "states_at_the_fermi_level_per_eV_per_atom_of_its_element": {"Pt 5d": 0.19, "Zn 3d": 0.005}}, "ground_state": {"method": "r²SCAN", "program": "our DFT code", "energy_above_hull_meV_per_atom": 8, "magnetic_order": "none"}, "notes_on_the_results": {"notes": ["Within 1.5 eV of the Fermi level the density of states, per eV and atom and averaged over about 0.1 eV, is highest (0.34) at −0.55 eV. Within 1.5 eV of the Fermi level it is lowest (0.10) at +0.80 eV.", "The rest of the states lies in shells that aren't named, such as most elements' outer s, or in no orbital, as between the atoms. At the Fermi level it is so large that the named shells are a poor description. Most metals' empty p shells aren't projected on, so their neighbours' counts and shares take in part of that weight."]}, "run_times": {"this_property": ["Our DFT code, r²SCAN single point with density of states (26 atoms, 6×6×6 k-mesh, 10×10×10 k-mesh for the density of states): 11 min on 16 vCPUs (Intel Xeon)."]}}